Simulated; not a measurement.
{"formula": "RbAgSe4", "space_group": "P2_12_12_1", "property": "point defect", "of": {"defect": "P on Se's site", "site": ["Se", "4a", 0.135, 0.3626, 0.8168]}, "method": {"name": "r²SCAN+rVV10 supercell at one k-point, searched from several starting structures in PBEsol, corrected for its size, and set against HSE06's band edges", "program": "VASP 6.6.1, with our DFT code for the band edges and the permittivity, and pydefect 0.10.1 for the correction", "known_error": "Twenty-four acceptors' levels were 0.26 eV from measured ones on average, and mostly too deep; formation energies were 0.5 eV off for Schottky and Frenkel pairs, nearly all in halides, and a like calculation of neutral oxygen vacancies was 0.8 eV off."}, "notes": ["Charges from +1 to −1 were calculated, in a supercell of 48 atoms whose images lie 10.6 Å apart. There, at one mean-value k-point, away from Γ, VASP relaxed twelve defect structures with PBEsol, and then, with r²SCAN+rVV10, the best at each charge that the defect held. A relaxation stops, often at its first step in the second functional, once it is predicted to gain under 4 meV more in the first or 8 meV in the second, and that gain is counted. One that runs out of steps may have up to 50 meV left. The size correction (after Kumagai and Oba) uses a static permittivity of 8.6 to 9.8 by axis. Of three sites it is on the one that is lowest at a charge of −1, by 0.70 and 0.73 eV in PBEsol. Its other charges were started only there, and on another site its levels may differ. Of the four sites that Se has, only three were calculated.", "Only the nearest neighbours are listed, so longer bonds may be left out.", "The remaining notes are on the crystal's structure and ground state.", "r²SCAN+rVV10 puts Cu's and Ag's filled d levels too high, so such a compound's gap is typically 0.6 to 1.1 eV too narrow, and can close."], "structure": {"cell": {"a": 5.765, "b": 8.852, "c": 13.274}, "sites": [["Rb", "4a", 0.1654, 0.055, 0.3388], ["Ag", "4a", 0.0353, 0.1349, 0.0661], ["Se", "4a", 0.0873, 0.5799, 0.9227], ["Se", "4a", 0.1301, 0.6825, 0.6153], ["Se", "4a", 0.135, 0.3626, 0.8168], ["Se", "4a", 0.1917, 0.8617, 0.1034]], "relaxed_in": "r²SCAN+rVV10", "starting_structure": "a measured one from the Crystallography Open Database"}, "values": {"host_band_gap_eV": 1.95, "stable_charges": [1, 0, -1], "transition_levels": [{"charges": "+1/0", "above_valence_band_eV": 0.48, "below_conduction_band_eV": 1.47}, {"charges": "0/-1", "above_valence_band_eV": 1.03, "below_conduction_band_eV": 0.91}], "formation_energy_with_fermi_level_at_valence_band_top_eV": {"+1": 1.05, "0": 1.53, "-1": 2.57}, "formation_energy_with_fermi_level_in_mid_gap_eV": 1.53, "growth_for_these_energies": {"favours_the_defect": "most", "chemical_potentials_from_elements_at_0_K_eV": {"P": -1.11, "Se": -0.03}, "in_equilibrium_with": ["solid AgSe₂ (structure by analogy)", "solid Rb₂Se₅ from the Materials Project", "solid RbAg₃Se₂ from the Materials Project", "solid Rb₃PSe₄ from Alexandria"]}, "unpaired_electrons": {"+1": 0, "0": 1, "-1": 0}, "capture_of_a_carrier": {"charge_before": -1, "captures": "hole", "zero_phonon_line_eV": 1.04, "relaxation_energy_eV": 0.28, "mean_phonon_energy_meV": 19, "huang_rhys_factor": 14.3, "classical_barrier_to_nonradiative_capture_eV": 0.52, "emission_peak_if_radiative_eV": 0.76, "emission_width_at_300_K_eV": 0.29}}, "ground_state": {"method": "r²SCAN+rVV10", "program": "our DFT code", "energy_above_hull_meV_per_atom": 0, "magnetic_order": "none"}, "notes_on_the_results": {"notes": ["Aligned by the mean electrostatic potential, HSE06's valence-band top lies 0.32 eV below r²SCAN+rVV10's, and its conduction-band bottom 0.28 eV above r²SCAN+rVV10's, whose gap is 1.35 eV with the supercell's settings. Unless it is said below, a deep level stays put while those edges move, so its depth changes by that edge's shift.", "At a charge of −1, it has 2 Se at 2.25 to 2.31 Å and 1 Ag at 2.52 Å, where Se had 2 Se at 2.39 Å and 1 Ag at 2.78 Å. At a charge of 0, with one unpaired electron and 38% of the atoms' spin on one P, it has 2 Se at 2.23 to 2.27 Å and 1 Ag at 2.51 Å, where Se had 2 Se at 2.39 Å and 1 Ag at 2.78 Å, and lies 0.3 Å off the site. At a charge of +1, it has 3 Se at 2.22 to 2.37 Å and 1 Ag at 2.50 Å, where Se had 2 Se at 2.39 Å and 1 Ag at 2.78 Å, and lies 0.5 Å off the site, and one Se atom has moved 1.4 Å towards the defect's site.", "At a charge of −1 the defect can capture a hole from the valence-band top, which frees 1.04 eV. The atoms then move, by 4.1 amu^½ Å in mass-weighted distance, and give 0.28 eV to phonons, so the emission peaks at 0.76 eV. Of that relaxation, 0.06 eV is the correction for the cell's size, mostly for the ions' polarisation beyond it. The motion and its forces are only those within the cell. By the forces that set off that motion, the phonons' mean energy is 19 meV, and so the Huang–Rhys factor is 14. That makes the band 0.17 eV wide at half its height in the cold, and 0.29 eV at 300 K. The two states' parabolas cross 0.52 eV up, which is the classical barrier to capture without light. Any error in HSE06's gap passes into these energies. Stiff modes rule the phonons' mean energy, so the Huang–Rhys factor is a lower bound. In our tests in GaN, this method's emission peaks were 0.15 to 0.9 eV too low."]}, "run_times": {"this_property": ["Our DFT code, r²SCAN single point (24 atoms, 16 k-points): 30 s on 4 vCPUs (AMD EPYC).", "Our DFT code, r²SCAN single point (24 atoms, 60 k-points): 22 s on 16 vCPUs (AMD EPYC).", "Our DFT code, r²SCAN single point with band energies, 2 runs (24 atoms, 16 k-points): 21 s (bands at 21 k-points) and 38 s (bands at 43 k-points) on 16 vCPUs (AMD EPYC).", "Our DFT code, r²SCAN single point with band energies, 2 runs (24 atoms): 36 s (16 k-points, bands at 6 k-points) and 49 s (32 k-points, bands at 4 k-points) on 4 vCPUs (AMD EPYC).", "Our DFT code, HSE06 single point with band energies (24 atoms, 16 k-points, bands at 3 k-points): 4.8 min on 32 vCPUs (AMD EPYC).", "Our DFT code, r²SCAN DFPT Γ-point phonons, permittivity and Born charges with their ground state (24 atoms, 36 k-points, further k-points of its own for the field's response): 6.9 min on 16 vCPUs (AMD EPYC).", "pydefect, finite-size charge corrections, 12 runs: 2 to 3 s each on 4 vCPUs, summing to 25 s.", "Its runs, timed or not, include those on the perfect crystal, and any on an element, but not those behind its hull of competing phases."]}}